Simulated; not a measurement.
{"formula": "SnTe", "space_group": "P6_3/mmc", "property": "Bader charges", "method": {"name": "r²SCAN+rVV10, with Bader's analysis of the density", "program": "our DFT code", "known_error": "In our tests on over 100 crystals, our DFT code's and VASP's mean charges of an element differed by 0.01 e in the median, and by about 0.3 e at most, in perchlorates, where our DFT code's match a calculation with all the electrons."}, "notes": ["A Bader charge is not an oxidation state: in a salt it's usually smaller, and in an alloy it also counts how the atoms share the space.", "Our own script averages the atoms' charges, and gives any maximum of the density on a bond between two like atoms of a non-metal or metalloid to those atoms.", "Electrons between the atoms, as in an electride, count as an atom's unless the density has a maximum there.", "The values leave out spin–orbit coupling."], "structure": {"cell": {"a": 4.345, "c": 7.881}, "sites": [["Sn", "2a", 0, 0, 0], ["Te", "2c", "1/3", "2/3", 0.25]], "relaxed_in": "r²SCAN+rVV10", "starting_structure": "a calculated one from the Alexandria database"}, "values": {"mean_charges_e": {"Sn": 0.68, "Te": -0.68}, "mean_basin_volumes_Å3": {"Sn": 26.0, "Te": 38.4}}, "ground_state": {"method": "r²SCAN+rVV10", "program": "our DFT code", "energy_above_hull_meV_per_atom": 68, "magnetic_order": "none"}, "notes_on_the_results": {"notes": ["The remaining notes are on the crystal's structure and ground state.", "The crystal lies 68 meV per atom above another structure of this formula, a measured one (COD 4031692) in space group Fm-3m."]}, "run_times": {"this_property": ["Our DFT code, r²SCAN+rVV10 single point with Bader charges (4 atoms, 2,025 k-points): 33 s on 4 vCPUs (Intel Xeon)."]}}